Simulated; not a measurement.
{"step": "CH3NCH2* → CH3NCH* + H*", "face": "TaSi₂(10-12)", "about": "Part of a network of reactions for the thermal atomic layer deposition of TaSi2 on itself. The slab was cut from the crystal at rev-vdW-DF2's lattice (a = 4.800, c = 6.586 Å), and is 7.6 Å thick, with its lowest 52% of atoms held and Si outermost. In rev-vdW-DF2 it had the lowest surface energy of 24 endings of 6 low-index faces that aren't polar, each in its smallest cell, at chemical potentials midway between those of the film's equilibria with its two neighbouring solids. In rev-vdW-DF2's tests of this slab with Cl, CO and an adatom, a finer k-mesh than the energies' moved an energy of adsorption by up to 0.009 eV (0.6%), a wider cell (where the site was the same) by 0.01 eV (0.7%), and more held layers by 0.06 eV (3.8%), where the percentages are of those energies' mean size.", "method": "Plane-wave PAW DFT in our DFT code. rev-vdW-DF2 made the structures and vibrations, from starts that learned potentials proposed, and r²SCAN+rVV10, optB88-vdW and RPBE are single points on those structures. optB88-vdW is close kin to rev-vdW-DF2, so their agreement shows little, and RPBE has no dispersion, so it binds large fragments too weakly. A star marks what is adsorbed. Each fragment is alone in its cell on a clean face, where a film that grows is crowded and rough. Energies are electronic, with no zero-point energy unless they say so. The slab is Ta27Si60, with its lowest 45 atoms held, in a cell of 1.53 nm² by 25 Å, with a dipole correction. Its k-mesh is 2×2 shifted for structures and 3×3 shifted for energies, which are extrapolated from a Gaussian smearing of 0.2 eV. Each energy had a search for lower electronic states. rev-vdW-DF2's also tested for a magnet, and the other methods have spin only where it found one. Wavenumbers are with the slab held still, so by the reduced mass the stretch of a bond to one of its atoms is too low, by up to about half where that atom is much the lighter. Reactants and products are each at their lowest found, and apart, from runs that aren't among those timed here. Free molecules and solids were relaxed in rev-vdW-DF2 too, in cells and meshes of their own, and each method has one cutoff for them and the slab. Atoms count as bonded within 1.22 times the sum of their covalent radii plus 0.1 Å, and hollows of different stacking aren't told apart.", "search": "The learned potential PET-MAD began 18 scans and 40 guesses with the bonds half made, and refined the lowest, which it also tried at 24 other places. Another learned potential climbed from 32 copies of the lowest tops. DFT tried 2 of the lowest paths, and a lower one may exist. Moves between sites and conformers are taken to be faster than the step. One calculator jumped between all these structures, which is the likely cause of any warning on its trajectory's energy.", "known_errors": ["Against 15 barriers of small molecules on Ru, Rh, Ir and NiAl, derived from measurements (three are those of functionals that match molecular beams, one of them RPBE), the mean absolute error was 0.41 eV (46% of the mean size) in rev-vdW-DF2, 0.50 (55%) in r²SCAN+rVV10, 0.35 (39%) in optB88-vdW and 0.16 (18%) in RPBE. On average rev-vdW-DF2 put the 7 from the gas 0.56 eV (77%) too low, the 5 splittings on the surface 0.29 eV (31%) too low and the 3 recombinations 0.28 eV (22%) too high. In rev-vdW-DF2, 29 differences between them of over 0.2 eV (0.87 on average) were 58% off, and 86% had the right sign. So rev-vdW-DF2 missed our pass mark (0.2 eV and 25%, with differences under 50% off and 85% right in sign). RPBE met it. Trends between faces are barely tested. No measured case had a halogen, a precursor or a large ligand, or was on Mo or a silicide.", "A random 162 steps were searched again on PET-MAD alone, about three times as hard and from another seed. In rev-vdW-DF2 its top was over 0.1 eV lower (about 14% of a typical barrier) in 24, and that much higher in 11. Only 10 of the lower ones were converged saddles that lead to the products, and those were at most 0.5 eV lower.", "As a test of the program alone, VASP made r²SCAN+rVV10 single points on the same structures for 1099 steps of smaller fragments without spin. Its barriers differed from our DFT code's by a mean 0.004 eV (0.6% of their mean size), and by at most 0.03."], "outcome": "The top is a saddle that was converged on DFT's forces, with a negative curvature along its mode. DFT relaxations from its two sides gave the structures before and after it. Those could stop at 0.05 eV/Å, so either may be a shelf and no true minimum.", "top_above_the_reactants_eV": {"rev-vdW-DF2": 0.79, "r²SCAN+rVV10": 0.87, "optB88-vdW": 0.86, "RPBE": 0.89, "range": "0.10 eV, 12% of their mean size (0.08 eV without RPBE)"}, "top_above_the_free_molecule_eV": {"rev-vdW-DF2": -1.15, "r²SCAN+rVV10": -1.23, "optB88-vdW": -1.08, "RPBE": -0.06, "range": "1.17 eV, 133% of their mean size (0.15 eV without RPBE)", "signs": "agree"}, "reaction_energy_eV": {"rev-vdW-DF2": 0.04, "r²SCAN+rVV10": 0.0, "optB88-vdW": 0.11, "RPBE": 0.23, "range": "0.23 eV, of values near zero (0.11 eV without RPBE)", "signs": "too near zero to tell"}, "rates": {"about": "By transition-state theory, at kT/h over the highest in free energy of the top and the two sides, with no tunnelling, diffusion or count of equivalent paths. Where two fragments meet, a constant is per site, and is to be multiplied by both coverages. The adsorbate's atoms vibrate harmonically on a rigid slab, with imaginary modes and those under 50 cm⁻¹ raised to that, which understates the entropy of what is loosely bound.", "°C": [200, 300, 400], "forward": {"rev-vdW-DF2_zero_point_change_to_the_top_eV": -0.15, "rev-vdW-DF2_prefactor_over_the_top_at_300_°C_per_s": "7.3e+12", "log10_rate_constant_per_s": {"rev-vdW-DF2": [6.0, 7.2, 8.1], "r²SCAN+rVV10": [5.1, 6.5, 7.5], "optB88-vdW": [5.1, 6.5, 7.5], "RPBE": [4.9, 6.4, 7.4], "range": [1.1, 0.8, 0.7], "range_without_RPBE": [0.9, 0.7, 0.6]}}, "backward": {"rev-vdW-DF2_zero_point_change_to_the_top_eV": -0.01, "rev-vdW-DF2_prefactor_over_the_top_at_300_°C_per_s": "9.5e+12", "log10_rate_constant_per_s": {"rev-vdW-DF2": [5.1, 6.5, 7.5], "r²SCAN+rVV10": [3.8, 5.4, 6.6], "optB88-vdW": [5.0, 6.4, 7.4], "RPBE": [6.0, 7.3, 8.2], "range": [2.2, 1.9, 1.6], "range_without_RPBE": [1.3, 1.1, 0.9]}}, "from_the_gas": {"about": "Of an ideal gas that is trapped at every collision, and then either leaves or takes this step, on 15 sites a nm².", "collisions_per_site_and_s_at_10_Pa": [12000.0, 11000.0, 10000.0], "log10_chance_per_collision": {"rev-vdW-DF2": [0.0, 0.0, 0.0], "r²SCAN+rVV10": [0.0, 0.0, 0.0], "optB88-vdW": [0.0, 0.0, 0.0], "RPBE": [-4.2, -4.3, -4.4], "range": [4.2, 4.3, 4.4], "range_without_RPBE": [0.0, 0.0, 0.0]}}}, "in_rev-vdW-DF2": {"apart": {"CH3NCH2*": "C to 1 Si; N to 1 Si and 1 Ta", "CH3NCH*": "C to 1 Si and 1 Ta; N to 1 Si and 1 Ta", "H*": "H to 1 Si and 1 Ta"}, "along_the_path": {"before": {"eV_against_the_top_on_the_structures_mesh": -0.77, "parting_C1–H3_Å": 1.11, "bonded": "C to 1 Si; N to 1 Si and 1 Ta"}, "top": {"eV_against_the_top_on_the_structures_mesh": 0.0, "parting_C1–H3_Å": 1.52, "bonded": "C to 1 Si and 1 Ta; H to 1 Ta; N to 1 Si and 1 Ta"}, "after": {"eV_against_the_top_on_the_structures_mesh": -0.33, "parting_C1–H3_Å": 2.22, "bonded": "C to 1 Si and 1 Ta; H to 2 Ta; N to 1 Si and 1 Ta"}}, "at_the_top": {"bonds_to_the_slab_Å": {"C1–Si(s)": [1.89], "C1–Ta(s)": [2.35], "H3–Ta(s)": [1.89], "N4–Si(s)": [1.91], "N4–Ta(s)": [2.27]}, "own_bonds_Å": {"C1–H2": 1.1, "C1–N4": 1.42, "N4–C5": 1.48, "C5–H6": 1.1, "C5–H7": 1.1, "C5–H8": 1.1}, "bader_charge_e": -1.53, "bader_charges_e": {"C1": -0.44, "H2": 0.07, "H3": -0.18, "N4": -1.35, "C5": 0.3, "H6": 0.03, "H7": 0.02, "H8": 0.02}, "work_function_eV": {"clean": 4.94, "with_it": 4.44}, "d_band_centre_of_the_bonded_atoms_when_clean_eV": 0.61, "largest_move_of_a_slab_atom_Å": 0.25, "wavenumbers_cm-1": "870i 144 194 217 307 333 395 465 680 782 922 975 1076 1093 1171 1222 1393 1427 1432 1552 2922 2977 2994 3017", "structure_Å": "C1 0.00 0.00 0.80; H2 -0.64 0.33 1.63; H3 -1.28 -0.19 0.01; N4 0.61 -1.26 1.00; C5 0.16 -2.01 2.19; H6 0.47 -3.06 2.11; H7 0.62 -1.56 3.09; H8 -0.94 -1.97 2.28; Ta(s) -0.26 -1.35 -1.10; Si(s) 0.82 1.24 -0.35; Si(s) 2.15 -1.93 0.09"}}, "notes": ["No barrier was sought between the gas and its adsorbed state."], "run_times": ["a search for a fragment's poses with the learned potential PET-MAD (95 atoms): 566 s on 16 vCPUs (AMD EPYC).", "a search for a step's saddles with the learned potential PET-MAD (95 atoms): 977 s on 16 vCPUs (AMD EPYC).", "rev-vdW-DF2 search for a saddle and its ends in our DFT code, with the learned potential PET-MAD choosing the steps (95 atoms): 2,930 s on 16 vCPUs (Intel Xeon).", "rev-vdW-DF2 relaxation of a slab in our DFT code (87 atoms): 36 s on 16 vCPUs (AMD EPYC).", "rev-vdW-DF2 single point on a slab in our DFT code, with a search for lower electronic states, 3 runs (87 to 95 atoms): 24 to 328 s each on 16 vCPUs (AMD EPYC).", "r²SCAN+rVV10 single point on a slab in our DFT code, with a search for lower electronic states, 2 runs (87 to 95 atoms): 135 to 207 s each on 16 vCPUs (AMD EPYC).", "optB88-vdW single point on a slab in our DFT code, with a search for lower electronic states, 2 runs (87 to 95 atoms): 43 to 90 s each on 16 vCPUs (AMD EPYC).", "RPBE single point on a slab in our DFT code, with a search for lower electronic states, 2 runs (87 to 95 atoms): 48 to 78 s each on 16 vCPUs (AMD EPYC, Intel Xeon).", "searches for saddles and their ends with a learned potential, and not DFT (95 atoms): 20 s on one shared H100.", "rev-vdW-DF2 force constants of an adsorbate by finite differences in our DFT code, 2 runs (95 atoms): 434 to 445 s each on 16 vCPUs (AMD EPYC)."]}